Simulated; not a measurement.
{"material": "Al₀.₆₈₇₅Ga₀.₃₁₂₅N/AlN on Al₀.₅Ga₀.₅N(0001)", "family": "junctions of wurtzite nitrides and oxides", "design": {"substrate": "Al0.5Ga0.5N", "face": "0001", "first": "Al0.6875Ga0.3125N", "second": "AlN"}, "junction": "Al₀.₆₈₇₅Ga₀.₃₁₂₅N/AlN on Al₀.₅Ga₀.₅N(0001)", "substrate": "Al0.5Ga0.5N", "face": "0001", "method": "VASP. Each layer is strained to the substrate's lattice and relaxed in r²SCAN+rVV10. Its band edges are HSE06's, plus the shift that spin–orbit coupling gives the valence edge in r²SCAN. A superlattice of the two, relaxed in r²SCAN, lines them up. An alloy's conduction edge is the centre of its lowest unfolded valley.", "check_against_measurements": {"summary": "Against ten measured wurtzite junctions, all with GaN or ZnO as one side, changes in the barrier for holes were worse than predicting none. That comes from ScAlN on GaN, which missed a second-hand value (Jin et al., 2020, as quoted by Lonergan et al., 2026) by 0.79 eV. Our DFT code gives the same barrier within 0.01, and the cause is unchecked. Scandium was left out of these rules after that was seen. The other nine missed by 0.07 on average, where their measured barriers average only 0.11 and none is over 0.25, so they miss the bar too. Of four barriers for electrons, two came out at about half the measured value, and one at over twice it. Larger barriers are unchecked, and the gaps weren't scored.", "properties": {"barrier for electrons": {"bar": "missed, with only four measured junctions against the six needed, which were 0.18 eV off on barriers that average 0.33", "least_change_taken_as_resolved": "0.35 eV"}, "barrier for holes": {"bar": "missed, with an error in a change of 0.25 eV, or 0.09 without one junction with scandium, where predicting no change has 0.17 and the bar is half of that", "least_change_taken_as_resolved": "0.35 eV"}}, "failed": {"barrier for holes, counting one junction with scandium, which was then left out of the family": "an error in a change of 0.25 eV, against a bar of 0.09 and 0.17 for predicting no change"}}, "limits": "The atoms are at rest and the interfaces abrupt. Each layer is taken as coherent and uniform, whether or not it could be grown so. This method's gaps are mostly too small, by up to about 0.3 eV in cubic III–V compounds, 0.5 in cubic II–VI ones and 0.9 in ZnO, so it can close a narrow gap that is really open. On this polar face the layers' polarisation gives them fields. The barriers are the steps at the interfaces, without those. An alloy's small cell can split its top valence bands without any strain, which lifts its valence edge. The small cell also mixes the valleys, so the conduction edge can lie 0.3 eV above the cell's lowest level, and is then uncertain by about 0.1. The line-up is the mean over two cuts of the alloy's cell, of which the first is shown.", "definition": "A barrier is the step in energy that a carrier meets in passing from the first layer into the second, as the mean of the superlattice's two interfaces. For electrons it is the second layer's conduction edge less the first's, and for holes the first layer's valence edge less the second's.", "barriers_eV": {"HSE06": {"electrons": 0.55, "holes": 0.114}, "HSE06 with spin–orbit coupling": {"electrons": 0.55, "holes": 0.116}}, "alignment_as_calculated": "of type I, with both carriers in the first layer, though its smaller barrier is near enough to zero for the method's error to change the type", "fields_along_0001_in_the_superlattices_layers_MV_per_cm": [-2.6, 2.3], "first_layer": {"material": "Al0.6875Ga0.3125N", "cell": "one special quasirandom structure of 32 atoms", "unstrained_a_by_Vegards_law_A": 3.127, "mean_strain_in_plane_percent": 0.48, "strain_along_growth_axis_percent": -0.1, "mean_tensile_stress_in_plane_GPa": 2.5, "mean_bond_lengths_A": {"Al–N": 1.897, "Ga–N": 1.946}, "band_gap_eV": {"HSE06": 4.691, "HSE06 with spin–orbit coupling": 4.69}, "HSE06_valleys_above_conduction_edge_eV": {"Γ": [0.0], "U": [1.26, 1.26, 1.26], "K": [1.65], "M": [2.0, 2.02, 2.01]}, "r2SCAN_splitting_of_top_two_valence_bands_by_strain_and_the_cells_low_symmetry_eV": 0.03, "structure_before_relaxing": {"cell_A": [[6.284, 0.0, 0.0], [-3.142, 5.442, 0.0], [0.0, 0.0, 10.043]], "symbols": ["Al", "N", "Al", "N", "Al", "N", "Ga", "N", "Al", "N", "Al", "N", "Al", "N", "Ga", "N", "Al", "N", "Ga", "N", "Al", "N", "Ga", "N", "Ga", "N", "Al", "N", "Al", "N", "Al", "N"], "positions_A": [[-0.0, 1.814, 1.255], [-0.0, 1.814, 3.138], [1.571, 0.907, 3.766], [1.571, 0.907, 0.628], [-0.0, 1.814, 6.277], [-0.0, 1.814, 8.16], [1.571, 0.907, 8.788], [1.571, 0.907, 5.649], [-1.571, 4.535, 1.255], [-1.571, 4.535, 3.138], [-0.0, 3.628, 3.766], [-0.0, 3.628, 0.628], [-1.571, 4.535, 6.277], [-1.571, 4.535, 8.16], [-0.0, 3.628, 8.788], [-0.0, 3.628, 5.649], [3.142, 1.814, 1.255], [3.142, 1.814, 3.138], [4.713, 0.907, 3.766], [4.713, 0.907, 0.628], [3.142, 1.814, 6.277], [3.142, 1.814, 8.16], [4.713, 0.907, 8.788], [4.713, 0.907, 5.649], [1.571, 4.535, 1.255], [1.571, 4.535, 3.138], [3.142, 3.628, 3.766], [3.142, 3.628, 0.628], [1.571, 4.535, 6.277], [1.571, 4.535, 8.16], [3.142, 3.628, 8.788], [3.142, 3.628, 5.649]]}, "structure_after_relaxing": {"cell_A": [[6.284, 0.0, 0.0], [-3.142, 5.442, 0.0], [0.0, 0.0, 10.062]], "symbols": ["Al", "N", "Al", "N", "Al", "N", "Ga", "N", "Al", "N", "Al", "N", "Al", "N", "Ga", "N", "Al", "N", "Ga", "N", "Al", "N", "Ga", "N", "Ga", "N", "Al", "N", "Al", "N", "Al", "N"], "positions_A": [[0.004, 1.815, 1.265], [0.034, 1.835, 3.159], [1.573, 0.907, 3.756], [1.571, 0.904, 0.7], [0.007, 1.816, 6.247], [0.006, 1.814, 8.132], [1.571, 0.904, 8.795], [1.574, 0.906, 5.658], [-1.576, 4.533, 1.263], [-1.574, 4.533, 3.171], [-0.006, 3.627, 3.768], [-0.037, 3.609, 0.677], [-1.574, 4.535, 6.247], [-1.606, 4.518, 8.143], [-0.005, 3.629, 8.783], [-0.002, 3.629, 5.668], [3.139, 1.822, 1.252], [3.107, 1.839, 3.149], [4.71, 0.913, 3.774], [4.714, 0.947, 0.682], [3.135, 1.819, 6.261], [3.136, 1.854, 8.155], [4.713, 0.909, 8.781], [4.71, 0.908, 5.727], [1.577, 4.529, 1.257], [1.573, 4.495, 3.207], [3.148, 3.625, 3.771], [3.181, 3.609, 0.621], [1.573, 4.527, 6.259], [1.605, 4.512, 8.159], [3.146, 3.628, 8.781], [3.144, 3.626, 5.664]]}}, "second_layer": {"material": "AlN", "cell": "four atoms", "unstrained_a_by_Vegards_law_A": 3.102, "mean_strain_in_plane_percent": 1.29, "strain_along_growth_axis_percent": -0.75, "mean_tensile_stress_in_plane_GPa": 6.1, "mean_bond_lengths_A": {"Al–N": 1.9}, "band_gap_eV": {"HSE06": 5.356, "HSE06 with spin–orbit coupling": 5.356}, "HSE06_valleys_above_conduction_edge_eV": {"Γ": [-0.0], "U": [0.86, 0.86, 0.86], "K": [0.98], "M": [1.56, 1.56, 1.56]}, "r2SCAN_splitting_of_top_two_valence_bands_eV": 0.385, "structure_before_relaxing": {"cell_A": [[3.142, 0.0, 0.0], [-1.571, 2.721, 0.0], [0.0, 0.0, 4.932]], "symbols": ["Al", "N", "Al", "N"], "positions_A": [[-0.0, 1.814, 1.233], [-0.0, 1.814, 3.082], [1.571, 0.907, 3.699], [1.571, 0.907, 0.616]]}, "structure_after_relaxing": {"cell_A": [[3.142, 0.0, 0.0], [-1.571, 2.721, 0.0], [0.0, 0.0, 4.933]], "symbols": ["Al", "N", "Al", "N"], "positions_A": [[0.0, 1.814, 1.208], [-0.0, 1.814, 3.108], [1.571, 0.907, 3.674], [1.571, 0.907, 0.642]]}}, "superlattice_before_relaxing": {"cell_A": [[6.284, 0.0, 0.0], [-3.142, 5.442, 0.0], [0.0, 0.0, 29.891]], "symbols": ["Al", "N", "Al", "N", "Al", "N", "Ga", "N", "Al", "N", "Al", "N", "Al", "N", "Ga", "N", "Al", "N", "Ga", "N", "Al", "N", "Ga", "N", "Ga", "N", "Al", "N", "Al", "N", "Al", "N", "Al", "N", "Al", "N", "Al", "N", "Al", "N", "Al", "N", "Ga", "N", "Ga", "N", "Al", "N", "Al", "N", "Al", "N", "Al", "N", "Al", "N", "Al", "N", "Al", "N", "Al", "N", "Al", "N", "Al", "N", "Al", "N", "Al", "N", "Al", "N", "Al", "N", "Al", "N", "Al", "N", "Al", "N", "Al", "N", "Al", "N", "Al", "N", "Al", "N", "Al", "N", "Al", "N", "Al", "N", "Al", "N"], "positions_A": [[0.004, 1.815, 1.265], [0.034, 1.835, 3.159], [1.573, 0.907, 3.756], [1.571, 0.904, 0.7], [0.007, 1.816, 6.247], [0.006, 1.814, 8.132], [1.571, 0.904, 8.795], [1.574, 0.906, 5.658], [-1.576, 4.533, 1.263], [-1.574, 4.533, 3.171], [-0.006, 3.627, 3.768], [-0.037, 3.609, 0.677], [-1.574, 4.535, 6.247], [-1.606, 4.518, 8.143], [-0.005, 3.629, 8.783], [-0.002, 3.629, 5.668], [3.139, 1.822, 1.252], [3.107, 1.839, 3.149], [4.71, 0.913, 3.774], [4.714, 0.947, 0.682], [3.135, 1.819, 6.261], [3.136, 1.854, 8.155], [4.713, 0.909, 8.781], [4.71, 0.908, 5.727], [1.577, 4.529, 1.257], [1.573, 4.495, 3.207], [3.148, 3.625, 3.771], [3.181, 3.609, 0.621], [1.573, 4.527, 6.259], [1.605, 4.512, 8.159], [3.146, 3.628, 8.781], [3.144, 3.626, 5.664], [0.004, 1.815, 11.327], [0.034, 1.835, 13.222], [1.573, 0.907, 13.818], [1.571, 0.904, 10.762], [-1.576, 4.533, 11.325], [-1.574, 4.533, 13.233], [-0.006, 3.627, 13.83], [-0.037, 3.609, 10.74], [3.139, 1.822, 11.314], [3.107, 1.839, 13.211], [4.71, 0.913, 13.836], [4.714, 0.947, 10.744], [1.577, 4.529, 11.319], [1.573, 4.495, 13.27], [3.148, 3.625, 13.833], [3.181, 3.609, 10.683], [-0.0, 1.814, 16.301], [-0.0, 1.814, 18.201], [1.571, 0.907, 18.767], [1.571, 0.907, 15.735], [-0.0, 1.814, 21.234], [-0.0, 1.814, 23.134], [1.571, 0.907, 23.7], [1.571, 0.907, 20.668], [-0.0, 1.814, 26.166], [-0.0, 1.814, 28.067], [1.571, 0.907, 28.633], [1.571, 0.907, 25.601], [-1.571, 4.535, 16.301], [-1.571, 4.535, 18.201], [0.0, 3.628, 18.767], [0.0, 3.628, 15.735], [-1.571, 4.535, 21.234], [-1.571, 4.535, 23.134], [0.0, 3.628, 23.7], [0.0, 3.628, 20.668], [-1.571, 4.535, 26.166], [-1.571, 4.535, 28.067], [0.0, 3.628, 28.633], [0.0, 3.628, 25.601], [3.142, 1.814, 16.301], [3.142, 1.814, 18.201], [4.713, 0.907, 18.767], [4.713, 0.907, 15.735], [3.142, 1.814, 21.234], [3.142, 1.814, 23.134], [4.713, 0.907, 23.7], [4.713, 0.907, 20.668], [3.142, 1.814, 26.166], [3.142, 1.814, 28.067], [4.713, 0.907, 28.633], [4.713, 0.907, 25.601], [1.571, 4.535, 16.301], [1.571, 4.535, 18.201], [3.142, 3.628, 18.767], [3.142, 3.628, 15.735], [1.571, 4.535, 21.234], [1.571, 4.535, 23.134], [3.142, 3.628, 23.7], [3.142, 3.628, 20.668], [1.571, 4.535, 26.166], [1.571, 4.535, 28.067], [3.142, 3.628, 28.633], [3.142, 3.628, 25.601]]}, "superlattice_after_relaxing": {"cell_A": [[6.284, 0.0, 0.0], [-3.142, 5.442, 0.0], [0.0, 0.0, 29.891]], "symbols": ["Al", "N", "Al", "N", "Al", "N", "Ga", "N", "Al", "N", "Al", "N", "Al", "N", "Ga", "N", "Al", "N", "Ga", "N", "Al", "N", "Ga", "N", "Ga", "N", "Al", "N", "Al", "N", "Al", "N", "Al", "N", "Al", "N", "Al", "N", "Al", "N", "Al", "N", "Ga", "N", "Ga", "N", "Al", "N", "Al", "N", "Al", "N", "Al", "N", "Al", "N", "Al", "N", "Al", "N", "Al", "N", "Al", "N", "Al", "N", "Al", "N", "Al", "N", "Al", "N", "Al", "N", "Al", "N", "Al", "N", "Al", "N", "Al", "N", "Al", "N", "Al", "N", "Al", "N", "Al", "N", "Al", "N", "Al", "N", "Al", "N"], "positions_A": [[0.004, 1.816, 1.246], [0.035, 1.835, 3.148], [1.572, 0.906, 3.745], [1.571, 0.904, 0.67], [0.007, 1.816, 6.238], [0.006, 1.814, 8.126], [1.572, 0.904, 8.783], [1.573, 0.906, 5.651], [-1.571, 4.536, 1.254], [-1.571, 4.535, 3.165], [-0.007, 3.626, 3.759], [-0.037, 3.609, 0.65], [-1.574, 4.535, 6.234], [-1.606, 4.518, 8.135], [-0.005, 3.629, 8.772], [-0.002, 3.628, 5.662], [3.138, 1.816, 1.244], [3.107, 1.835, 3.143], [4.711, 0.914, 3.761], [4.713, 0.947, 0.659], [3.135, 1.819, 6.248], [3.136, 1.854, 8.146], [4.712, 0.91, 8.77], [4.711, 0.908, 5.721], [1.571, 4.532, 1.252], [1.571, 4.495, 3.205], [3.149, 3.625, 3.755], [3.179, 3.609, 0.65], [1.574, 4.526, 6.246], [1.605, 4.512, 8.152], [3.147, 3.627, 8.767], [3.144, 3.625, 5.655], [0.004, 1.815, 11.315], [0.035, 1.836, 13.213], [1.572, 0.907, 13.806], [1.571, 0.904, 10.757], [-1.577, 4.533, 11.314], [-1.575, 4.534, 13.227], [-0.007, 3.626, 13.818], [-0.037, 3.609, 10.735], [3.139, 1.823, 11.305], [3.107, 1.84, 13.206], [4.712, 0.915, 13.824], [4.714, 0.948, 10.74], [1.578, 4.529, 11.307], [1.573, 4.494, 13.265], [3.148, 3.626, 13.825], [3.181, 3.609, 10.675], [0.007, 1.817, 16.308], [0.004, 1.815, 18.205], [1.571, 0.906, 18.779], [1.572, 0.908, 15.713], [-0.001, 1.814, 21.245], [-0.001, 1.814, 23.142], [1.571, 0.907, 23.712], [1.571, 0.906, 20.675], [0.001, 1.813, 26.183], [0.002, 1.812, 28.079], [1.571, 0.905, 28.657], [1.571, 0.907, 25.608], [-1.57, 4.536, 16.298], [-1.571, 4.536, 18.199], [-0.0, 3.629, 18.777], [-0.003, 3.627, 15.721], [-1.571, 4.535, 21.248], [-1.571, 4.534, 23.144], [0.001, 3.628, 23.715], [-0.001, 3.629, 20.674], [-1.571, 4.536, 26.181], [-1.571, 4.538, 28.075], [-0.004, 3.627, 28.649], [0.001, 3.628, 25.612], [3.136, 1.816, 16.311], [3.138, 1.815, 18.206], [4.713, 0.906, 18.771], [4.712, 0.91, 15.781], [3.143, 1.814, 21.245], [3.143, 1.814, 23.142], [4.713, 0.907, 23.715], [4.713, 0.907, 20.671], [3.141, 1.813, 26.183], [3.14, 1.812, 28.08], [4.713, 0.91, 28.653], [4.713, 0.907, 25.612], [1.57, 4.528, 16.304], [1.571, 4.531, 18.202], [3.142, 3.629, 18.777], [3.145, 3.626, 15.725], [1.571, 4.535, 21.245], [1.571, 4.535, 23.142], [3.142, 3.628, 23.715], [3.143, 3.629, 20.674], [1.571, 4.535, 26.187], [1.571, 4.536, 28.086], [3.146, 3.627, 28.649], [3.141, 3.628, 25.612]]}, "run_times": ["r²SCAN+rVV10 relaxation of a strained layer in VASP, 2 runs (4 to 32 atoms): 96 to 1,287 s each on 16 vCPUs (AMD EPYC).", "r²SCAN and HSE06 levels of a strained layer in VASP, 2 runs (4 to 32 atoms): 126 to 951 s each on 16 vCPUs (AMD EPYC).", "r²SCAN levels of a strained layer, without and with spin–orbit coupling, in VASP, 2 runs (4 to 32 atoms): 39 to 749 s each on 16 vCPUs (AMD EPYC, Intel Xeon).", "r²SCAN relaxation of the superlattice in VASP, 2 runs (96 atoms): 1,068 to 1,689 s each on 60 vCPUs (AMD EPYC)."]}